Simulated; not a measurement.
{"step": "Rh(acac)(cod)* → Rh(cod)* + acac*", "covered_by": "Zn*, 25 in the cell, or 15.9 a nm²", "abbreviations": {"acac": "acetylacetonate, C5H7O2", "cod": "1,5-cyclooctadiene, C8H12"}, "face": "Rh(111)", "about": "Part of a network of reactions for the thermal atomic layer deposition of Rh on itself. The slab was cut from the crystal at rev-vdW-DF2's lattice (a = 3.811 Å), and is 6.6 Å thick, with its lowest 50% of atoms held. In rev-vdW-DF2's tests of this slab with Cl, CO and an adatom, a finer k-mesh than the energies' moved an energy of adsorption by up to 0.01 eV (0.6%), a wider cell (where the site was the same) by 0.04 eV (2.1%), and more held layers by 0.06 eV (3.0%), where the percentages are of those energies' mean size. The clean slab has no moment in rev-vdW-DF2, but r²SCAN+rVV10 has a magnetic state that is 3 meV an atom lower, which isn't used.", "method": "Plane-wave PAW DFT in our DFT code. rev-vdW-DF2 made the structures and vibrations, from starts that learned potentials proposed, and r²SCAN+rVV10, optB88-vdW and RPBE are single points on those structures. optB88-vdW is close kin to rev-vdW-DF2, so their agreement shows little. RPBE has no dispersion, so it binds large fragments too weakly, to the slab and to each other. A star marks what is adsorbed. Energies are electronic, with no zero-point energy unless they say so. PET-MAD ran with D3 dispersion. The slab is Rh100, with its lowest 50 atoms held, in a cell of 1.57 nm² by 27.5 Å, with a dipole correction. Its k-mesh is 2×2 shifted for structures and 3×3 for energies, which are extrapolated from a Gaussian smearing of 0.2 eV. Each energy had a search for lower electronic states. rev-vdW-DF2's also tested for a magnet, and the other methods have spin only where it found one. In a bond or a structure the slab's atoms are marked (s) and the layer's (l), and z is from the slab's highest atom under the layer alone. Atoms count as bonded within 1.22 times the sum of their covalent radii plus 0.1 Å, and hollows of different stacking aren't told apart. Wavenumbers are with the slab held still, so by the reduced mass the stretch of a bond to one of its atoms is too low, by up to about half where that atom is much the lighter. The layer is held still too, so the stretch of a heavy atom's bond to one of its light atoms can be several times too low. The layer serves as the surface. Its atoms stay near their places in the lowest arrangement found in which all touch the slab, and none of the slab's moves by over about 1.8 Å. Each energy is taken against that layer alone. Whatever the equation names is added to the whole layer. Whether such a layer would form, or last at a process's temperature, isn't tested here. Each reactant and product is at its lowest found, in a cell of its own with the whole layer.", "the_layer_alone_in_rev-vdW-DF2": {"copies_by_their_bonds": {"Zn to 3 Rh": 25}, "contacts_of_bonding_length_between_copies": {"Zn–Zn": 75}}, "search": "The learned potential PET-MAD began 32 scans, and refined the lowest. DFT tried 3 of its lowest paths, and a lower one may exist. Moves between sites are taken to be faster than the step.", "known_errors": ["Against 15 barriers of small molecules on Ru, Rh, Ir and NiAl, derived from measurements (three are those of functionals that match molecular beams, one of them RPBE), the mean absolute error was 0.41 eV (46% of the mean size) in rev-vdW-DF2, 0.50 (55%) in r²SCAN+rVV10, 0.35 (39%) in optB88-vdW and 0.16 (18%) in RPBE. On average rev-vdW-DF2 put the 7 from the gas 0.56 eV (77%) too low, the 5 splittings on the surface 0.29 eV (31%) too low and the 3 recombinations 0.28 eV (22%) too high. In rev-vdW-DF2, 29 differences between them of over 0.2 eV (0.87 on average) were 58% off, and 86% had the right sign. So rev-vdW-DF2 missed our pass mark (0.2 eV and 25%, with differences under 50% off and 85% right in sign). RPBE met it. Trends between faces are barely tested. No measured case had a halogen, a precursor or a large ligand, or was on Mo or a silicide.", "In all 26 whole reactions that were checked against tabulated enthalpies (of metal halides, carbonyls and RuO₄), all four methods put the way from the gaseous precursor to the film too far uphill, by a mean 1.6 to 1.9 eV a molecule (47% to 57% of the mean size). Their spread doesn't show this error, and how it's shared among the steps is unknown.", "That check is of clean faces. Among spectators only two values were checked, water's binding among O on Ru and CO's barrier to burning among O on Rh (with 0.44 of a layer, against the measured 0.5), and the mean absolute error was 0.18 eV (20% of the mean size) in rev-vdW-DF2, 0.33 (37%) in r²SCAN+rVV10, 0.18 (21%) in optB88-vdW and 0.27 (30%) in RPBE. These are too few for a pass.", "A lower arrangement may exist. A fragment that is no step's reactant has seldom had such a start.", "Of 161 random states and tops on covered faces, a search twice as long from another seed found one lower by over 0.1 eV for 29 (18%), by 1.12 eV at most, and only a higher one for 25. It found one for 1 of the 2 that had none.", "In 14 random cases with no spin in the narrower cells, VASP's r²SCAN+rVV10 gave the saddles' heights over their two ends within 0.008 eV of this program's on average (1.0% of their mean size), and 0.04 eV at worst."], "outcome": "The top is a saddle that was converged on DFT's forces, with a negative curvature along its mode. DFT relaxations from its two sides gave the structures before and after it. Those could stop at 0.05 eV/Å, so either may be a shelf and no true minimum.", "top_above_the_reactants_eV": {"covered": {"rev-vdW-DF2": 0.29, "r²SCAN+rVV10": 0.1, "optB88-vdW": 0.28, "RPBE": 1.1, "range": "1.00 eV, 226% of their mean size (0.19 eV without RPBE)"}, "clean": {"rev-vdW-DF2": 0.35, "r²SCAN+rVV10": 0.48, "optB88-vdW": 0.36, "RPBE": 0.08}}, "top_above_the_free_molecule_eV": {"covered": {"rev-vdW-DF2": -0.54, "r²SCAN+rVV10": -0.94, "optB88-vdW": -0.8, "RPBE": 1.62, "range": "2.56 eV, 263% of their mean size (0.40 eV without RPBE)", "signs": "differ, but only by RPBE's"}, "clean": {"rev-vdW-DF2": -2.33, "r²SCAN+rVV10": -2.9, "optB88-vdW": -2.38, "RPBE": 0.59}}, "rise_of_the_top_from_the_clean_face_eV": {"rev-vdW-DF2": 1.79, "r²SCAN+rVV10": 1.96, "optB88-vdW": 1.57, "RPBE": 1.03, "range": "0.93 eV, 59% of their mean size (0.39 eV without RPBE)", "signs": "agree"}, "rates": {"about": "By transition-state theory, at kT/h over the highest in free energy of the top and the two sides, with no tunnelling, diffusion or count of equivalent paths. Where two fragments meet, a constant is per site, and is to be multiplied by both coverages. The adsorbate's atoms vibrate harmonically on a rigid slab, with imaginary modes and those under 50 cm⁻¹ raised to that, which understates the entropy of what is loosely bound. They leave out the layer's own vibrations and the entropy of its arrangements. The products apart have no energy here, so no rise to them is counted.", "°C": [200, 300, 400], "forward": {"rev-vdW-DF2_zero_point_change_to_the_top_eV": -0.08, "rev-vdW-DF2_prefactor_over_the_top_at_300_°C_per_s": "1.3e+13", "log10_rate_constant_per_s": {"rev-vdW-DF2": [10.9, 11.3, 11.7], "r²SCAN+rVV10": [12.9, 13.0, 13.1], "optB88-vdW": [11.0, 11.4, 11.7], "RPBE": [2.2, 4.2, 5.6], "range": [10.7, 8.8, 7.5], "range_without_RPBE": [2.0, 1.7, 1.4]}}, "from_the_gas": {"about": "Of an ideal gas that is trapped at every collision, and then either leaves or takes this step, on 15 sites a nm².", "collisions_per_site_and_s_at_10_Pa": [4600.0, 4200.0, 3800.0], "log10_chance_per_collision": {"rev-vdW-DF2": [0.0, -0.2, -0.6], "r²SCAN+rVV10": [0.0, 0.0, 0.0], "optB88-vdW": [0.0, 0.0, 0.0], "RPBE": [-21.9, -18.8, -16.6], "range": [21.9, 18.8, 16.6], "range_without_RPBE": [0.0, 0.2, 0.6]}}}, "in_rev-vdW-DF2": {"apart": {"Rh(acac)(cod)*": "no bond to the slab"}, "along_the_path": {"before": {"eV_against_the_top_on_the_structures_mesh": -0.13, "parting_Rh1–O15_Å": 2.16, "bonded": "Rh to 3 Zn; O to 1 Zn"}, "top": {"eV_against_the_top_on_the_structures_mesh": 0.0, "parting_Rh1–O15_Å": 2.51, "bonded": "Rh to 3 Zn; O to 1 Zn"}, "after": {"eV_against_the_top_on_the_structures_mesh": -0.42, "parting_Rh1–O15_Å": 4.18, "bonded": "Rh to 3 Zn; O to 1 Zn (×2)"}}, "at_the_top": {"bonds_to_the_slab_Å": {"Rh1–Zn(l)": [2.6, 2.63, 2.77], "O7–Zn(l)": [2.06]}, "own_bonds_Å": {"C2–C6": 1.5, "C6–O7": 1.29, "C6–C8": 1.4, "C8–C10": 1.41, "C10–C11": 1.51, "C10–O15": 1.29, "Rh1–C16": 2.15, "Rh1–C18": 2.13, "C16–C18": 1.42, "C18–C20": 1.51, "C20–C23": 1.54, "Rh1–C26": 2.23, "C23–C26": 1.51, "Rh1–C28": 2.21, "C26–C28": 1.4, "C28–C30": 1.51, "C16–C33": 1.52, "C30–C33": 1.54}, "bader_charge_e": -0.69, "bader_charges_e": {"Rh1": 0.2, "C2": -0.0, "C6": 0.76, "O7": -1.18, "C8": -0.07, "C10": 0.73, "C11": -0.0, "O15": -1.16, "C16": -0.08, "C18": -0.07, "C20": 0.05, "C23": 0.05, "C26": -0.09, "C28": -0.07, "C30": 0.05, "C33": 0.05}, "work_function_eV": {"the_layer_alone": 4.65, "with_it": 3.76}, "wavenumbers_cm-1": "47i 26 35 43 50 67 81 84 90 96 105 107 125 152 163 175 184 186 219 241 260 289 319 352 354 391 409 447 476 488 527 536 609 635 654 675 757 765 781 804 813 837 851 869 907 916 926 951 966 971 990 994 995 998 1007 1053 1075 1138 1160 1164 1171 1197 1214 1224 1231 1278 1284 1313 1319 1332 1336 1337 1340 1354 1402 1410 1411 1416 1418 1424 1433 1444 1459 1480 1491 1502 2884 2892 2898 2911 2922 2929 2936 2954 2959 2962 2984 2987 2990 3002 3019 3037 3039 3086 3092", "structure_Å": "Rh1 0.00 0.00 4.33; C2 -0.40 -4.64 5.82; H3 -0.49 -5.46 5.09; H4 0.09 -5.03 6.72; H5 -1.42 -4.32 6.06; C6 0.35 -3.51 5.18; O7 -0.23 -2.90 4.21; C8 1.64 -3.17 5.63; H9 2.05 -3.78 6.44; C10 2.47 -2.15 5.14; C11 3.87 -2.04 5.68; H12 4.57 -2.46 4.93; H13 4.00 -2.59 6.62; H14 4.15 -0.98 5.81; O15 2.15 -1.28 4.24; C16 -1.84 0.86 5.05; H17 -2.61 0.91 4.28; C18 -1.66 -0.45 5.59; H19 -2.24 -1.25 5.11; C20 -1.19 -0.77 6.99; H21 -0.83 -1.81 6.99; H22 -2.05 -0.73 7.69; C23 -0.05 0.16 7.45; H24 0.51 -0.33 8.25; H25 -0.46 1.09 7.89; C26 0.89 0.49 6.31; H27 1.84 -0.05 6.31; C28 0.82 1.65 5.54; H29 1.74 1.97 5.03; C30 -0.22 2.73 5.72; H31 -0.15 3.42 4.87; H32 0.01 3.32 6.63; C33 -1.66 2.17 5.79; H34 -1.99 2.05 6.84; H35 -2.34 2.91 5.35; Zn(l) -1.56 -0.85 2.20; Zn(l) -0.25 1.47 2.19; Zn(l) 1.10 -0.91 2.11; Zn(l) -0.25 -3.32 2.19"}}, "notes": ["Rh(acac)(cod)* is bound differently on the clean face (Rh to 2 Rh; C to 1 Rh (×3); O to 1 Rh (×2)), so the two faces' values are of unlike states.", "Rh(acac)(cod)* is taken as it lands from the gas, with no full bond from its Rh to the slab. A form with one may be much lower, and may be the one in which it lands on another face.", "On the clean face, the Rh–O distance is already 2.63 Å in the minimum before the saddle, which is past what counts as a bond.", "In RPBE the reactant lies above the free molecule at this structure, so barriers and rates from that state mean little there."], "run_times": ["a search for a fragment's layers with the learned potential PET-MAD (133 atoms): 1,267 s on 16 vCPUs (AMD EPYC).", "anneals by molecular dynamics, and relaxations with a learned potential, and not DFT (125 atoms): 46 s on one shared H100.", "relaxations with a learned potential, and not DFT (125 atoms): 1 s on one shared H100.", "rev-vdW-DF2 relaxation of a slab in our DFT code, 2 runs (125 atoms): 81 to 326 s each on 16 vCPUs (AMD EPYC, Intel Xeon).", "rev-vdW-DF2 single point on a slab in our DFT code, with a search for lower electronic states, 2 runs (125 atoms): 76 to 1,371 s each on 16 vCPUs (AMD EPYC, Intel Xeon).", "a search for a fragment's poses with the learned potential PET-MAD (160 atoms): 2,868 s on 16 vCPUs (Intel Xeon).", "a search for a step's saddles with the learned potential PET-MAD (160 atoms): 3,499 s on 16 vCPUs (AMD EPYC).", "rev-vdW-DF2 search for a saddle and its ends in our DFT code, with the learned potential PET-MAD choosing the steps (160 atoms): 11,497 s on 16 vCPUs (Intel Xeon).", "a run of our DFT code that needed more memory, 2 runs (125 to 160 atoms): 390 to 767 s each on 16 vCPUs (Intel Xeon).", "rev-vdW-DF2 single point on a slab in our DFT code, with a search for lower electronic states, 2 runs (125 to 160 atoms): 651 to 758 s each on 32 vCPUs (AMD EPYC, Intel Xeon).", "r²SCAN+rVV10 single point on a slab in our DFT code, with a search for lower electronic states, 2 runs (125 to 160 atoms): 414 to 964 s each on 16 vCPUs (AMD EPYC, Intel Xeon).", "optB88-vdW single point on a slab in our DFT code, with a search for lower electronic states, 2 runs (125 to 160 atoms): 156 to 171 s each on 16 vCPUs (AMD EPYC, Intel Xeon).", "RPBE single point on a slab in our DFT code, with a search for lower electronic states, 2 runs (125 to 160 atoms): 95 to 343 s each on 16 vCPUs (AMD EPYC, Intel Xeon).", "rev-vdW-DF2 force constants of an adsorbate by finite differences in our DFT code, 6 runs (160 atoms): 1,871 to 4,751 s each on 16 vCPUs (AMD EPYC, Intel Xeon)."]}